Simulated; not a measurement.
{"formula": "Cu2MnCr3Se8", "space_group": "R-3m", "property": "lattice thermal conductivity", "of": {"temperature_K": 600}, "method": {"name": "the phonons' Boltzmann equation with three-phonon, four-phonon and isotope scattering but none by electrons or spins, and wave-like tunnelling between branches, on forces from r²SCAN", "program": "The DFT code, phono3py 4.13 and FourPhonon 1.3, with our own scripts for the force constants", "known_error": "In our test on six metals, against the lattice's part in published calculations that have the electrons' scattering, three came within 15% and three were about 2 to 4 times too high, and four carbides and nitrides that we checked for their high values were 4 to 9 times too high."}, "notes": ["The crystal is taken as perfectly ordered, and any mixing of its elements on one kind of site, as in a solid solution, would usually lower the conductivity, and greatly if their masses differ widely.", "The conductivity is a mean over directions, for the perfect lattice as it is at 0 K, whether or not that survives to this temperature.", "The force constants were fitted to the forces in 86 randomly displaced supercells, without the long-range forces of Born charges, which need a gap.", "The forces are those of the ferromagnetic state that was calculated, at 0 K. Heat that the spins carry is left out, and so is their scattering of phonons. That scattering would lower the lattice's part, above all where the spins are disordered.", "In r²SCAN the crystal has no gap, or one of under 0.1 eV. Heat that electrons carry, which is most of a good metal's, is left out, and so is their scattering of phonons. In our test, InAs, InSb and black phosphorus, whose calculated gaps are under 0.1 eV, came within 13% of their measured conductivities. Cu, TiC and θ-TaN came within 15% of the lattice's part in published calculations that have that scattering, but W was 4 times as high. Al was about 2 to 3.5 times as high as published even without it. TiN, HfN, TaC and NbC, which were checked for their high values, were 4 to 9 times as high as published lattice parts.", "The strongest bonds set the cubic forces' share, which says little of a loosely held atom.", "The carriers' medians are weighted by the heat that each mode carries, and that of the free path needn't be the product of the other two. These medians follow whichever modes still carry the heat, so more scattering can raise them.", "Branches are counted from the lowest at each wavevector.", "The phonons' mesh has 729 wavevectors, and a listed mode's share of the heat is that of all its equivalent wavevectors together. The modes nearest Γ also stand for the longer waves that the mesh misses, so their shares, and those of the lowest frequencies, depend on the mesh.", "Tunnelling between branches is in the conductivity, and is left out of the shares of the heat and of the medians.", "An element's sites are numbered in the order in which the structure lists them.", "The heat capacity and the diffusivity too are the vibrations' alone.", "The supercells' electrons are smeared by 0.2 eV, which weakens any anomaly that comes from the Fermi surface.", "Wavevectors q are in the reciprocal axes of the conventional cell.", "The remaining notes are on the crystal's structure and ground state.", "Without a U, r²SCAN can turn an insulating sulfide or selenide with moments into a metal, as r²SCAN did GaV₄S₈ in our tests, though most such metals had no gap in HSE06 either.", "r²SCAN can give a metal moments that are too large, or that the real one lacks, and can choose the wrong order."], "caution": "Some of these results are doubtful; see the notes after them.", "values": {"conductivity_W_per_m_K": 4.9, "conductivity_by_axis_W_per_m_K": {"a": 5.0, "b": 5.0, "c": 4.7}, "isotopically_pure_conductivity_W_per_m_K": 4.9, "conductivity_in_100_nm_grains_W_per_m_K": 3.1, "conductivity_by_axis_within_one_100_nm_grain_W_per_m_K": {"a": 3.1, "b": 3.1, "c": 2.9}, "frequency_below_which_heat_is_carried_in_100_nm_grains_cm-1": {"50%": 57, "90%": 122}, "percent_of_heat_by_the_lowest_three_branches_in_100_nm_grains": 73, "lattice_thermal_diffusivity_mm2_per_s": 2.4, "isochoric_heat_capacity_MJ_per_m3_K": 2.04, "heat_carriers": {"median_free_path_nm": 43, "median_speed_km_per_s": 2.2, "median_lifetime_ps": 16, "percent_of_heat_capacity_that_carries_half_the_heat": 1.0}, "frequency_below_which_heat_is_carried_cm-1": {"50%": 45, "90%": 105}, "percent_of_heat_by_frequency_cm-1": {"0 to 20": 12, "20 to 40": 34, "40 to 60": 24, "60 to 80": 14, "80 to 100": 5, "100 to 120": 4, "120 to 140": 3, "over 140": 4}, "percent_of_heat_by_branch": {"1": 26, "2": 34, "3": 23, "4": 3, "5": 2, "6": 1, "7 to 42": 11}, "modes_that_carry_the_most_heat": [{"branch": 3, "at": "q = (1/9, 0, 0)", "equivalent_wavevectors": 6, "frequency_cm-1": 27, "speed_km_per_s": 4.5, "lifetime_ps": 57, "percent_of_heat": 5.2}, {"branch": 2, "at": "q = (1/9, 0, 0)", "equivalent_wavevectors": 6, "frequency_cm-1": 14, "speed_km_per_s": 2.3, "lifetime_ps": 170, "percent_of_heat": 4.0}, {"branch": 1, "at": "q = (1/9, 0, 0)", "equivalent_wavevectors": 6, "frequency_cm-1": 13, "speed_km_per_s": 2.3, "lifetime_ps": 120, "percent_of_heat": 2.9}, {"branch": 2, "at": "q = (1/9, 0, 1/3)", "equivalent_wavevectors": 6, "frequency_cm-1": 20, "speed_km_per_s": 2.4, "lifetime_ps": 110, "percent_of_heat": 2.5}, {"branch": 2, "at": "q = (0, 1/9, 1/3)", "equivalent_wavevectors": 6, "frequency_cm-1": 20, "speed_km_per_s": 2.3, "lifetime_ps": 110, "percent_of_heat": 2.5}, {"branch": 1, "at": "q = (0, 1/9, 1/3)", "equivalent_wavevectors": 6, "frequency_cm-1": 20, "speed_km_per_s": 2.3, "lifetime_ps": 100, "percent_of_heat": 2.4}, {"branch": 3, "at": "q = (1/9, 0, 1/3)", "equivalent_wavevectors": 6, "frequency_cm-1": 38, "speed_km_per_s": 4.4, "lifetime_ps": 27, "percent_of_heat": 2.1}, {"branch": 3, "at": "q = (0, 0, 1/3)", "equivalent_wavevectors": 2, "frequency_cm-1": 28, "speed_km_per_s": 4.5, "lifetime_ps": 52, "percent_of_heat": 1.9}], "heat_capacity_weighted_anharmonic_linewidth_percent_of_frequency": 1.7, "cubic_forces_at_classical_thermal_displacements_percent_of_harmonic": 27, "four_phonon_percent_of_heat_carrying_phonons_scattering": 12, "tunnelling_percent_of_conductivity": 5}, "structure": {"cell": {"a": 7.331, "c": 18.055}, "sites": [["Cu", "6c", 0, 0, 0.3733], ["Mn", "3a", 0, 0, 0], ["Cr", "9d", 0.5, 0, 0.5], ["Se", "6c", 0, 0, 0.2421], ["Se", "18h", 0.1571, 0.8429, 0.0857]], "relaxed_in": "r²SCAN", "starting_structure": "a guess, made by putting other elements into another crystal's structure, and relaxing or resizing it with learned potentials"}, "ground_state": {"method": "r²SCAN", "program": "dft", "energy_above_hull_meV_per_atom": 0, "magnetic_order": "ferromagnetic"}, "notes_on_the_results": {"notes": ["Its phonons live so long that scattering by electrons, which is left out, may well dominate. So the conductivity may be several times too high, and fall too fast with temperature.", "The conductivity would be 14% higher without four-phonon scattering, and 1% lower in the relaxation-time approximation.", "Our own correction for the longest sound waves, which phono3py's mesh samples poorly, gives 11% of the conductivity.", "The grains' walls are taken to scatter every phonon. The conductivity in grains includes 0.23 W/(m K) of tunnelling, which was calculated again with the walls' scattering added to the modes' widths. The values by axis within one grain include tunnelling.", "Tunnelling isn't calculated again for the mean values without four-phonon scattering and with one isotope of each element, but is held at 0.23 W/(m K).", "By the fitted force constants, the lowest optical mode at Γ is 96 cm⁻¹, with 59% of its kinetic energy on Se (57% on Se2), 19% on Cu and 18% on Cr; and the lowest mode of the waves that double the cell, at q = (0, 0, 3/2), is 51 cm⁻¹, moving the atoms mostly perpendicular to c, with 68% of its kinetic energy on Se (44% on Se2 and 24% on Se1) and 23% on Cr. A mode can be low because its atoms are heavy, so these shares needn't show which atom is held most loosely.", "A separate calculation of its harmonic spectrum, by frozen waves, found no imaginary mode at its own wavevectors."]}, "run_times": {"this_property": ["Drawing of randomly displaced supercells: 2 s on 4 vCPUs (AMD EPYC).", "r²SCAN single point, 90 runs (spin-polarised): from 58 s (42 atoms, 24 k-points) to 3.5 min (70 atoms, 40 k-points) on 16 vCPUs (AMD EPYC), summing to 2.8 h.", "phono3py and FourPhonon, phonon Boltzmann transport with three-phonon scattering and randomly sampled four-phonon processes, after a fit of force constants to given forces (14 atoms, 729 three-phonon q-points): 5.3 min on 16 vCPUs (AMD EPYC).", "Together these used 47 vCPU-hours."]}}